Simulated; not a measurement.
{"formula": "Mg2Pd6Pt", "space_group": "P4_2/mnm", "property": "magnetic moments under pressure", "method": {"name": "r²SCAN, from cells of slightly less and more volume with the shape and atoms relaxed, at 0 K", "program": "dft", "known_error": "In our tests of r²SCAN on three strongly magnetic metals, the net moment's fall with pressure was within 12% of the measured one in two of them, but three times too small in YFe₂, and in 29 crystals whose d ln m/d ln V was 1 or more, another meta-GGA found no magnetic order in half, and typically differed by a factor of two in the rest."}, "notes": ["The values leave out spin–orbit coupling."], "caution": "The crystal's structure or ground state is in some doubt; see the notes after the results.", "values": {"log_moment_slope_with_log_volume": 1.05, "hydrostatic_bulk_modulus_GPa": 155}, "structure": {"cell": {"a": 8.262, "c": 4.004}, "sites": [["Mg", "4f", 0.3349, 0.3349, 0], ["Pd", "4g", 0.3342, 0.6658, 0], ["Pd", "8i", 0.0025, 0.3333, 0], ["Pt", "2a", 0, 0, 0]], "relaxed_in": "r²SCAN", "starting_structure": "a calculated one from the Alexandria database"}, "ground_state": {"method": "r²SCAN", "program": "dft", "energy_above_hull_meV_per_atom": 4, "magnetic_order": "ferromagnetic", "kind_of_order_is_decided_in_this_method": false}, "notes_on_the_results": {"notes": ["With 2% less and more volume (steps of 0.02 in ln V), and the shape and atoms relaxed, in the same magnetic order, the pressure changes by +3.27 and −2.95 GPa, which is a bulk modulus of 155 GPa. Each 1% of volume changes a by 0.33% and c by 0.34%.", "The integral of the spin density's size, which is 0.07 μB per atom, changes by −2.32% when squeezed and by +1.88% when stretched, so d ln m/d ln V is 1.05. The net moment changes by −0.010 and +0.008 μB per formula unit.", "The remaining notes are on the crystal's structure and ground state.", "The magnetic order is undecided, since the lowest states are too close to rank with confidence. DFT often gives a metal weak moments that the real one lacks, so this one's may not be real."]}, "run_times": {"this_property": ["r²SCAN relaxation in a fixed cell, 5 runs (18 atoms, 350 k-points, spin-polarised): from 44 s (1 step) to 1.7 min (3 steps) on 16 vCPUs (Intel Xeon), summing to 5.9 min."]}}